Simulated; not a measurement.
{"conductor": "Al (fcc)", "boundary": "Σ3 (22-1)/(001)[1-10] asymmetric tilt boundary", "disorientation_deg": 60.0, "series": ["The resistance of grain boundaries in Al (fcc): the misorientation of the (111) twin, on other planes through [1-10]", "The resistance of the Σ3 (22-1)/(001)[1-10] asymmetric tilt boundary in cubic conductors"], "method": "Landauer transmission at zero bias between two semi-infinite perfect crystals, from plane-wave PAW DFT in our DFT code, in r²SCAN, PBEsol and LAK (the meta-GGA of Lebeda, Aschebrock and Kümmel), all on one structure. The junction's potential comes from a slab of 81 atoms, with about 15 Å or more of each crystal, k-points that span 38 Å or more, a Gaussian smearing of 0.1 eV and no search for lower electronic states. Each crystal's potential comes from a bulk run of its own. The plane waves fade out smoothly around 300 eV in r²SCAN, 300 eV in PBEsol and 570 eV in LAK. The conductance per area, G, is averaged over the electrons' energies at 300 K, with the atoms at rest, and is summed over 779 inequivalent k-points in r²SCAN, which the program refined. With G₁ and G₂ the perfect crystals' ballistic conductances, the specific resistance is 1/G − (1/G₁ + 1/G₂)/2, a formula that takes the arriving electrons' directions to be randomised. 1 fΩ m² is 10⁻¹⁵ Ω m². In r²SCAN, PBEsol and LAK we left out the program's second self-consistent run, at 300 K and on refined k-points.", "structure_found_by": "The clean boundary is flat, ordered and at 0 K. 603 trials on interatomic potentials, ranked by the learned potential PET-MAD, proposed its forms. r²SCAN relaxed the best in a periodic bicrystal, whose boundaries are about 16 Å apart, and this is the lowest that ended soundly, or the simplest that ties with it. It was then set between two perfect crystals at r²SCAN's lattice, which were held at the offset of that bicrystal's grains, and r²SCAN relaxed the 23 Å between them again, in a slab with about 7 Å or more of each.", "tests": "On 15 ordered grain boundaries in 11 conductors, 25 Å of each crystal in the slab changed the resistance by at most 0.5%. Relaxing a region about 10 Å thicker around each of those boundaries changed its resistance by at most 2%. As a second code, SIESTA with TBtrans repeated 200 of our smaller ordered boundaries in PBEsol, on the same structures and by the same formula. Of those, 95 had a guest, and 183 were drawn at random. It gave no result on 2 more. Our DFT code's whole resistance differed from SIESTA's by a median 1.3%, and by at most 20%.", "lab_check": "This method missed its lab check. As a share of what measured polycrystals show for each boundary crossed, which is itself uncertain by up to twofold, the median resistance of clean coincidence boundaries was about 90% in Al, 20% in Cu and 20% in Ni. Against less certain measurements it was about 50% in Au and 80% in Mo. Aluminium's coherent twin resisted 9 times as much as in its one measurement, in each of two programs. Earlier studies by this method missed too, as real boundaries in bulk metals resisted more than the calculated ones.", "results": {"r²SCAN": {"specific_resistance_fOhm_m2": 0.24, "conductance_per_fOhm_m2": 1.059, "perfect_crystal's_ballistic_conductance_per_fOhm_m2": {"lower grain": 1.37, "upper grain": 1.47}, "percent_of_channels_reflected": {"lower grain": 22.9, "upper grain": 28.0}, "percent_that_must_reflect_for_want_of_a_channel_at_the_same_wavevector_of_this_cell": {"lower grain": 8.0, "upper grain": 14.0}, "program's_estimate_of_the_k_sum's_error_in_the_conductance_percent": 0.4}, "PBEsol": {"specific_resistance_fOhm_m2": 0.222, "conductance_per_fOhm_m2": 1.125, "perfect_crystal's_ballistic_conductance_per_fOhm_m2": {"lower grain": 1.46, "upper grain": 1.55}, "percent_of_channels_reflected": {"lower grain": 22.8, "upper grain": 27.2}, "percent_that_must_reflect_for_want_of_a_channel_at_the_same_wavevector_of_this_cell": {"lower grain": 8.0, "upper grain": 13.0}, "program's_estimate_of_the_k_sum's_error_in_the_conductance_percent": 0.4}, "LAK": {"specific_resistance_fOhm_m2": 0.243, "conductance_per_fOhm_m2": 1.041, "perfect_crystal's_ballistic_conductance_per_fOhm_m2": {"lower grain": 1.35, "upper grain": 1.44}, "percent_of_channels_reflected": {"lower grain": 22.7, "upper grain": 27.9}, "percent_that_must_reflect_for_want_of_a_channel_at_the_same_wavevector_of_this_cell": {"lower grain": 8.0, "upper grain": 14.0}, "program's_estimate_of_the_k_sum's_error_in_the_conductance_percent": 0.4}}, "range_across_methods_as_percent_of_their_mean": 8.8, "resistivity_that_one_such_boundary_across_a_line_every_10_nm_would_add_uOhm_cm": {"r²SCAN": 2.4, "PBEsol": 2.22, "LAK": 2.43}, "copper_calculated_likewise": {"boundary": "Σ3 (22-1)/(001)[1-10] asymmetric tilt boundary", "specific_resistance_fOhm_m2": {"r²SCAN": 0.126, "PBEsol": 0.126, "LAK": 0.128}, "this_boundary's_over_that": {"r²SCAN": 1.9, "PBEsol": 1.8, "LAK": 1.9}}, "the_boundary": {"about": "In r²SCAN, for the clean boundary in the periodic bicrystal. A bond joins atoms within 3.41 Å. An atom is disturbed if its neighbours lie, as a root mean square, over a tenth of the shortest bond from their places in either grain.", "lattice_constants_A": [3.995, 3.995, 3.995], "energy_J_m2": 0.469, "excess_volume_A3_per_A2": 0.24, "repeat's_area_A2": 23.9, "the_boundary's_plane_is": "no mirror or glide plane", "disturbed_atoms_per_nm2": 29.2, "net_bonds_missing_per_nm2": 8.4, "shortest_distances_A": {"bicrystal": {"Al–Al": 2.71}, "bulk": {"Al–Al": 2.82}}}, "its_electrons": {"method": "r²SCAN", "percent_reflected_at_0.15_eV_below_the_Fermi_level_at_it_and_0.15_eV_above": [23, 26, 26]}, "structure": {"repeat_in_the_plane_A": [[2.8246, 0.0, 0.0], [0.0, 8.4739, 0.0]], "lower_crystal": {"fills_the_heights_below_A": 3.071, "vectors_A": [[-2.8246, 0.0, 0.0], [0.0, -8.4739, 0.0], [1.4123, -2.3539, 0.6658]], "atoms_A": [["Al", 0.706, 5.414, 6.067]]}, "atoms_between_A": [["Al", 0.706, 6.362, 3.414], ["Al", 2.118, 4.015, 4.068], ["Al", 0.706, 1.662, 4.728], ["Al", 2.118, 7.776, 5.395], ["Al", 0.706, 5.424, 6.064], ["Al", 2.118, 3.068, 6.724], ["Al", 0.706, 0.71, 7.379], ["Al", 2.118, 6.836, 8.051], ["Al", 0.706, 4.476, 8.718], ["Al", 2.118, 2.115, 9.369], ["Al", 0.706, 8.274, 10.057], ["Al", 2.118, 5.894, 10.697], ["Al", 0.706, 3.513, 11.357], ["Al", 2.118, 1.262, 12.127], ["Al", 0.706, 7.306, 12.654], ["Al", 2.118, 4.824, 13.321], ["Al", 0.706, 2.707, 14.524], ["Al", 2.118, 0.223, 14.659], ["Al", 0.706, 6.251, 15.165], ["Al", 2.118, 4.511, 16.774], ["Al", 2.118, 1.774, 16.908], ["Al", 2.118, 7.486, 17.124], ["Al", 0.706, 3.206, 18.911], ["Al", 0.706, 5.969, 18.942], ["Al", 0.706, 0.42, 19.015], ["Al", 2.118, 7.427, 20.954], ["Al", 2.118, 4.605, 20.953], ["Al", 2.118, 1.812, 20.973], ["Al", 0.706, 0.378, 22.959], ["Al", 0.706, 3.21, 22.968], ["Al", 0.706, 6.03, 22.959], ["Al", 2.118, 7.447, 24.954], ["Al", 2.118, 1.793, 24.96], ["Al", 2.118, 4.623, 24.958]], "upper_crystal": {"fills_the_heights_above_A": 25.946, "vectors_A": [[2.8246, 0.0, 0.0], [0.0, 2.8246, 0.0], [-1.4123, -1.4123, 1.9973]], "atoms_A": [["Al", 0.706, 8.862, 22.95]]}}, "run_times": ["r²SCAN relaxation between two leads, in our DFT code (57 atoms): 18 s on 32 vCPUs (AMD EPYC 9755).", "r²SCAN transmission in our DFT code (81 atoms): 33 s on one H100.", "PBEsol transmission in our DFT code (81 atoms): 49 s on one H100.", "LAK transmission in our DFT code (81 atoms): 61 s on one H100."]}